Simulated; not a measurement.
{"formula": "Sr2Ir2Al", "space_group": "Immm", "property": "relaxed structure and formation energy", "method": {"name": "r²SCAN", "program": "our DFT code", "known_error": "On alloys and other crystals with few anions or none in our tests, it missed measured formation enthalpies by 0.05 eV per atom and volumes by 1.5% on average. Its competing phases and elements may have used any of our builds. Put on one zero, their energies agreed within 0.13 meV per atom in nine of ten, but about one magnetic run in fifty ended in another state."}, "notes": ["A learned potential took the relaxation's first steps, and DFT finished it. No distortion of lower symmetry was looked for, except any that an order of spins or orbitals brings, so the crystal may be unstable against one.", "The values with spin–orbit coupling rest on a further run, with no atom moved. All the others leave it out. In our tests on six compounds, our DFT code and VASP differed by 0.01 eV per atom on average in the coupling's effect on the formation energy.", "The hull is built from a list of measured and predicted phases of these elements, in the same method. Most of those were relaxed by a learned potential and then loosely by DFT, which in a few left the potential's cell as it was.", "In our tests the cohesive energies of 22 transition metals missed by 0.4 eV per atom on average, and a compound carries its elements' errors in proportion.", "The states at the Fermi level are averaged over about 0.1 eV.", "The formation energy is relative to fcc Sr (ferromagnetic in r²SCAN, unlike the real metal; the moments lower that metal by about 8 meV per Sr atom), fcc Ir and fcc Al.", "Our list of phases has no other structure of this formula, so none was compared."], "values": {"formation_energy_eV_per_atom": -0.517, "energy_above_hull_meV_per_atom": 57, "cohesive_energy_eV_per_atom": 4.8, "band_gap_eV": 0.0, "states_at_fermi_level_per_eV_per_atom": 0.37, "unenhanced_sommerfeld_coefficient_mJ_per_K2_per_mol_of_atoms": 0.88, "density_g_per_cm3": 8.57, "volume_Å3_per_atom": 22.73, "magnetic_order": "none", "formation_energy_with_spin_orbit_eV_per_atom": -0.499, "band_gap_with_spin_orbit_eV": 0.0, "states_at_fermi_level_with_spin_orbit_per_eV_per_atom": 0.47, "dimensions_of_bonding": 3, "is_polar": false, "nearest_neighbours_Å": {"Ir–Al": 2.56, "Sr–Ir": 3.12}, "neighbours": {"Sr": "6 Ir (4 at 3.12 and 2 at 3.29 Å), 4 Al (2 at 3.48 and 2 at 3.54 Å) and 4 Sr at 3.65 Å", "Ir": "2 Al at 2.56 Å, 2 Ir at 2.65 and 3.11 Å and 6 Sr (4 at 3.12 and 2 at 3.29 Å)", "Al": "4 Ir at 2.56 Å and 8 Sr (4 at 3.48 and 4 at 3.54 Å)"}, "lowest_mixture_of_other_formulas": [{"formula": "IrAl", "space_group": "Pm-3m", "share_of_atoms": 0.4, "formation_energy_eV_per_atom": -1.037, "structure_is_from": "the Materials Project"}, {"formula": "SrIr", "space_group": "P6_3/mmc", "share_of_atoms": 0.32, "formation_energy_eV_per_atom": -0.361, "structure_is_by_analogy": true}, {"formula": "Sr6Ir", "space_group": "Pnma", "share_of_atoms": 0.28, "formation_energy_eV_per_atom": -0.158, "structure_is_from": "Alexandria"}], "energy_above_that_mixture_meV_per_atom": 57}, "structure": {"cell": {"a": 4.058, "b": 5.759, "c": 9.727}, "sites": [["Sr", "4i", 0, 0, 0.2985], ["Ir", "4g", 0, 0.2703, 0], ["Al", "2b", 0, 0.5, 0.5]], "relaxed_in": "r²SCAN", "before_relaxation": {"source": "a calculated one from the Alexandria database", "space_group": "Immm", "cell": {"a": 4.065, "b": 5.838, "c": 9.732}, "sites": [["Sr", "4i", 0, 0, 0.2977], ["Ir", "4g", 0, 0.2704, 0], ["Al", "2b", 0, 0.5, 0.5]]}}, "notes_on_the_results": {"notes": ["No lower state came from starting with parallel spins."]}, "run_times": {"relaxation_and_ground_state": ["The learned potential PET-MAD, first guess at the structure, which DFT may not use (5 atoms): 9 s on 4 vCPUs (AMD EPYC).", "Our DFT code, r²SCAN single point, 5 runs (5 atoms): from 7 s (300 k-points, light settings) to 15 s (800 k-points) on 4 vCPUs (Intel Xeon), summing to 55 s.", "Our DFT code, r²SCAN relaxation (5 atoms, 320 k-points, 8 steps): 19 s on 4 vCPUs (Intel Xeon).", "Our DFT code, r²SCAN relaxation (5 atoms, 800 k-points, 4 steps): 15 s on 16 vCPUs (Intel Xeon).", "Our DFT code, r²SCAN single point with band energies (5 atoms, 432 k-points, bands at 313 k-points): 49 s on 4 vCPUs (Intel Xeon).", "Our DFT code, r²SCAN single point with density of states (5 atoms, 147 k-points, 1,176-point k-mesh for the density of states): 13 s on 4 vCPUs (Intel Xeon).", "Our DFT code, r²SCAN+SOC single point with density of states (5 atoms, 147 k-points, 1,176-point k-mesh for the density of states): 8 s on 16 vCPUs (AMD EPYC).", "Together these used 16 vCPU-minutes."]}}